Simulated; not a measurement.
{"formula": "HgRh2Se4", "space_group": "Fd-3m", "property": "refractive index and optical absorption", "method": {"name": "r²SCAN by independent particles, moved to HSE06's gap, without excitons, local fields, phonons or spin–orbit coupling", "program": "dft"}, "notes": ["The onsets share the error of HSE06's gap. In our tests on 13 compounds of Ru, Rh or Os without moments, to which it gave under 2.3 eV, HSE06's gap was always wider than the measured one, by 0.35 eV on average.", "Coordinates of k are in the reciprocal axes of the conventional cell."], "caution": "Some of these results are doubtful; see the notes after them.", "values": {"refractive_index_at_long_wavelengths": 3.77, "electronic_permittivity": 14.2, "refractive_index_at_589_nm": 4.55, "abbe_number": null, "onset_of_direct_absorption_at_1_per_μm_eV": 1.2, "onset_above_band_gap_eV": 0.25, "onset_of_direct_absorption_at_10_per_μm_eV": 1.62, "direct_absorption_at_589_nm_per_μm": 47, "efficiency_of_an_ideal_solar_cell_0.5_μm_thick_by_direct_absorption_percent": 23.5}, "structure": {"origin_choice": 2, "cell": {"a": 10.717}, "sites": [["Hg", "8a", 0.125, 0.125, 0.125], ["Rh", "16d", 0.5, 0.5, 0.5], ["Se", "32e", 0.268, 0.268, 0.268]], "relaxed_in": "r²SCAN", "starting_structure": "a calculated one, made by putting other elements into a structure from the Materials Project or the Crystallography Open Database and relaxing it with the learned potential PET-OMat"}, "ground_state": {"method": "r²SCAN", "program": "dft", "energy_above_hull_meV_per_atom": 2, "magnetic_order": "none"}, "notes_on_the_results": {"notes": ["The shift to HSE06's gap, of 0.64 eV, is probably set by d or f levels. It would then be false for the other transitions, and this spectrum far from the real one.", "Every transition is moved up by 0.64 eV, which makes the least direct gap 1.14 eV, as in HSE06. The band gap in HSE06 is 0.95 eV, and without phonons nothing is absorbed between the two.", "The transition across r²SCAN's least direct gap, at a point near k = (0.71, 0, 0), is weak: its Kane energy 2|p|²/m is 0.09 eV, as a mean over polarisations. That is summed over the 2 transitions within about 0.03 eV of the lowest. The first transition at that point whose mean Kane energy is 1 eV or more lies 0.64 eV higher.", "Up to 8 eV, the mean ε₂, smoothed by 0.1 eV, has peaks of 17 at 2.1 eV, 16 at 2.9 eV, 17 at 3.5 eV and 5.3 at 7.0 eV.", "Light of 589 nm lies above the direct gap, so the index there is the real part of a complex one, which we haven't tested and which can change fast with the wavelength. The index doesn't rise from 656 nm to 486, where it is 4.85 and 3.86, so it has no Abbe number.", "Sunlight (AM1.5G) offers 50.9 mA/cm² above the band gap of 0.95 eV, of which a film 500 nm thick on a mirror, with no reflection at its front, absorbs 38.9 by direct transitions. With only the radiative loss of a perfect absorber with that gap, a film's efficiency would be 23.5%. That is as uncertain as the absorption near the edge.", "The shift exceeds the gap that it corrects, so the strength of the absorption near the edge is uncertain. If p, d or f levels of Hg form a band edge, spin–orbit coupling mixes them, which can brighten a weak or forbidden transition, though not one that parity forbids.", "Spin–orbit coupling, which is left out, narrows the least direct gap by 0.13 eV, and may move the onsets by as much.", "The remaining notes are on the crystal's structure and ground state.", "In r²SCAN, a gap as narrow as this crystal's is often half the real one, or less."], "on_the_method": {"known_error": "In our test on pyrite, in which so large a shift was set by d levels, this method put the edge of absorption over 1 eV too high."}}, "run_times": {"this_property": ["HSE06 single point with band energies (14 atoms, 4×4×4 k-mesh, bands at 2 k-points): 63 s on 16 vCPUs (Intel Xeon).", "HSE06 single point (14 atoms, 4×4×4 k-mesh): 37 s on 16 vCPUs (Intel Xeon).", "r²SCAN single point with independent-particle optics (14 atoms, 5×5×5 k-mesh, 196 bands, k·p interpolation between the k-points): 69 s on 4 vCPUs (Intel Xeon).", "r²SCAN single point with independent-particle optics (14 atoms, 5×5×5 k-mesh, 1 k-point for the optics, 41 empty bands): 22 s on 4 vCPUs (Intel Xeon).", "Together these used 33 vCPU-minutes."]}}